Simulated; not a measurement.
{"series": "Atoms on a site of Hf, beside an adatom of H, in monolayer HfSe₂", "what_changes": "what is put in", "about": "These values are gathered from the members' own records, and the series may have further members that aren't given here. A pair of members is compared in the methods that have both. The methods disagree on it if two put it in opposite orders, each by more than any stated margin, and it's otherwise too close to tell if one is within that margin. Signs are counted likewise. A percentage is null where the mean size is within the margin. Agreement between methods doesn't show that they're right.", "quantities": [{"quantity": "the neutral defect's formation energy, with every element from its own phase, in eV", "methods_and_checks": ["Plane-wave DFT, of single defects or pairs in free-standing monolayers, in cells of 72 to 252 sites at Γ, with no spin–orbit coupling. Each charge's lowest shape and spin was searched for, and charged cells are corrected to a lone defect. HSE06, r²SCAN+rVV10 and rev-vdW-DF2 are relaxed on their own lattices. The screened hybrid, whose exact exchange follows the sheet's screening, is a single point on HSE06's structure. X_Y is X on a site of Y, v a vacancy, ad an adatom and i an interstitial. The levels missed their lab check, by about 15% of the gap against 12 that were measured on substrates, and ordered those no better than chance. HSE06's type of doping was right in 24 of 26 cases. No formation energy was checked against a measurement."], "members": [{"member": "v_Hf–H_ad", "note": "The defect overlaps its images, so this value depends on the cell's size. In r²SCAN+rVV10 it moves by +0.31 eV from Γ to the zone's boundary. In r²SCAN+rVV10 and rev-vdW-DF2 a carrier spreads over the cell, unlike in HSE06. At the charge 0, r²SCAN+rVV10 has another shape or spin than HSE06, and rev-vdW-DF2 starts from that.", "HSE06": 6.72, "r²SCAN+rVV10": 6.59, "rev-vdW-DF2": 5.72}, {"member": "V_Hf–H_ad", "note": "Its reservoir is a metal that HSE06 suits poorly.", "HSE06": 2.01, "r²SCAN+rVV10": 2.66, "rev-vdW-DF2": 2.91}, {"member": "Nb_Hf–H_ad", "HSE06": 2.71, "r²SCAN+rVV10": 2.73, "rev-vdW-DF2": 2.51}, {"member": "Re_Hf–H_ad", "note": "Its reservoir is a metal that HSE06 suits poorly.", "HSE06": 4.81, "r²SCAN+rVV10": 5.02, "rev-vdW-DF2": 4.75}], "agreement": {"margin": 0.1, "all methods": {"on_each_member's_sign": {"agree": 4, "disagree": 0}, "on_each_pair's_order": {"agree": 5, "disagree": 1}}, "r²SCAN+rVV10 against HSE06": {"on_each_member's_sign": {"agree": 4, "disagree": 0}, "on_each_pair's_order": {"agree": 5, "disagree": 0, "too_close_to_tell": 1}, "mean_difference": 0.188, "mean_absolute_difference_as_percent_of_the_mean_size": 6.2, "mean_absolute_difference_in_changes_between_members_as_percent_of_their_mean_size": 15.6}, "rev-vdW-DF2 against HSE06": {"on_each_member's_sign": {"agree": 4, "disagree": 0}, "on_each_pair's_order": {"agree": 5, "disagree": 1}, "mean_difference": -0.09, "mean_absolute_difference_as_percent_of_the_mean_size": 13.3, "mean_absolute_difference_in_changes_between_members_as_percent_of_their_mean_size": 36.0}}}, {"quantity": "the (+1/0) level, in eV above the middle of each method's own gap", "methods_and_checks": ["Plane-wave DFT, of single defects or pairs in free-standing monolayers, in cells of 72 to 252 sites at Γ, with no spin–orbit coupling. Each charge's lowest shape and spin was searched for, and charged cells are corrected to a lone defect. HSE06, r²SCAN+rVV10 and rev-vdW-DF2 are relaxed on their own lattices. The screened hybrid, whose exact exchange follows the sheet's screening, is a single point on HSE06's structure. X_Y is X on a site of Y, v a vacancy, ad an adatom and i an interstitial. The levels missed their lab check, by about 15% of the gap against 12 that were measured on substrates, and ordered those no better than chance. HSE06's type of doping was right in 24 of 26 cases. No formation energy was checked against a measurement."], "members": [{"member": "v_Hf–H_ad", "note": "HSE06's gap is 1.36 eV. The defect overlaps its images, so this value depends on the cell's size. In r²SCAN+rVV10 it moves by +0.14 eV from Γ to the zone's boundary. In r²SCAN+rVV10, rev-vdW-DF2 and r²SCAN+rVV10 with spin–orbit coupling a carrier spreads over the cell, unlike in HSE06. At the charge 0, r²SCAN+rVV10 has another shape or spin than HSE06, and rev-vdW-DF2 starts from that. In HSE06 the charge 0 is never the lowest (negative U).", "HSE06": 0.07, "screened hybrid": -0.08, "r²SCAN+rVV10": -0.23, "rev-vdW-DF2": -0.37}, {"member": "V_Hf–H_ad", "note": "HSE06's gap is 1.36 eV. At the charge +1 the carrier is lower when spread over the cell in HSE06, where a higher state that holds it is counted.", "HSE06": -0.94, "screened hybrid": -0.83, "r²SCAN+rVV10": -0.63, "rev-vdW-DF2": -0.31}, {"member": "Nb_Hf–H_ad", "note": "HSE06's gap is 1.36 eV.", "HSE06": -0.28, "screened hybrid": -0.33, "r²SCAN+rVV10": -0.38, "rev-vdW-DF2": -0.44}, {"member": "Re_Hf–H_ad", "note": "HSE06's gap is 1.36 eV.", "HSE06": -0.35, "screened hybrid": -0.4, "r²SCAN+rVV10": -0.46, "rev-vdW-DF2": -0.56}], "agreement": {"margin": 0.1, "all methods": {"on_each_member's_sign": {"agree": 3, "disagree": 0, "too_close_to_tell": 1}, "on_each_pair's_order": {"agree": 1, "disagree": 2, "too_close_to_tell": 3}}, "screened hybrid against HSE06": {"on_each_member's_sign": {"agree": 3, "disagree": 0, "too_close_to_tell": 1}, "on_each_pair's_order": {"agree": 5, "disagree": 0, "too_close_to_tell": 1}, "mean_difference": -0.035, "mean_absolute_difference_as_percent_of_the_mean_size": 22.0, "mean_absolute_difference_in_changes_between_members_as_percent_of_their_mean_size": 25.2}, "r²SCAN+rVV10 against HSE06": {"on_each_member's_sign": {"agree": 3, "disagree": 0, "too_close_to_tell": 1}, "on_each_pair's_order": {"agree": 5, "disagree": 0, "too_close_to_tell": 1}, "mean_difference": -0.05, "mean_absolute_difference_as_percent_of_the_mean_size": 50.0, "mean_absolute_difference_in_changes_between_members_as_percent_of_their_mean_size": 59.4}, "rev-vdW-DF2 against HSE06": {"on_each_member's_sign": {"agree": 3, "disagree": 0, "too_close_to_tell": 1}, "on_each_pair's_order": {"agree": 1, "disagree": 2, "too_close_to_tell": 3}, "mean_difference": -0.045, "mean_absolute_difference_as_percent_of_the_mean_size": 87.8, "mean_absolute_difference_in_changes_between_members_as_percent_of_their_mean_size": 105.2}}}, {"quantity": "the (0/-1) level, in eV above the middle of each method's own gap", "methods_and_checks": ["Plane-wave DFT, of single defects or pairs in free-standing monolayers, in cells of 72 to 252 sites at Γ, with no spin–orbit coupling. Each charge's lowest shape and spin was searched for, and charged cells are corrected to a lone defect. HSE06, r²SCAN+rVV10 and rev-vdW-DF2 are relaxed on their own lattices. The screened hybrid, whose exact exchange follows the sheet's screening, is a single point on HSE06's structure. X_Y is X on a site of Y, v a vacancy, ad an adatom and i an interstitial. The levels missed their lab check, by about 15% of the gap against 12 that were measured on substrates, and ordered those no better than chance. HSE06's type of doping was right in 24 of 26 cases. No formation energy was checked against a measurement."], "members": [{"member": "v_Hf–H_ad", "note": "HSE06's gap is 1.36 eV. The defect overlaps its images, so this value depends on the cell's size. In r²SCAN+rVV10 it moves by -0.17 eV from Γ to the zone's boundary. In r²SCAN+rVV10, rev-vdW-DF2 and r²SCAN+rVV10 with spin–orbit coupling a carrier spreads over the cell, unlike in HSE06. At the charge 0, r²SCAN+rVV10 has another shape or spin than HSE06, and rev-vdW-DF2 starts from that. In HSE06 the charge 0 is never the lowest (negative U).", "HSE06": -0.39, "screened hybrid": -0.43, "r²SCAN+rVV10": -0.31, "rev-vdW-DF2": -0.14}, {"member": "V_Hf–H_ad", "note": "HSE06's gap is 1.36 eV.", "HSE06": 0.19, "screened hybrid": 0.14, "r²SCAN+rVV10": 0.15, "rev-vdW-DF2": 0.12}, {"member": "Nb_Hf–H_ad", "note": "HSE06's gap is 1.36 eV. At the charge -1 the same atoms were 0.2 eV lower as another defect, in r²SCAN+rVV10's rough search, which isn't counted.", "HSE06": 0.34, "screened hybrid": 0.33, "r²SCAN+rVV10": 0.33, "rev-vdW-DF2": 0.27}, {"member": "Re_Hf–H_ad", "note": "HSE06's gap is 1.36 eV.", "HSE06": 0.32, "screened hybrid": 0.32, "r²SCAN+rVV10": 0.26, "rev-vdW-DF2": 0.04}], "agreement": {"margin": 0.1, "all methods": {"on_each_member's_sign": {"agree": 3, "disagree": 0, "too_close_to_tell": 1}, "on_each_pair's_order": {"agree": 4, "disagree": 0, "too_close_to_tell": 2}}, "screened hybrid against HSE06": {"on_each_member's_sign": {"agree": 4, "disagree": 0}, "on_each_pair's_order": {"agree": 5, "disagree": 0, "too_close_to_tell": 1}, "mean_difference": -0.025, "mean_absolute_difference_as_percent_of_the_mean_size": 8.1, "mean_absolute_difference_in_changes_between_members_as_percent_of_their_mean_size": 7.8}, "r²SCAN+rVV10 against HSE06": {"on_each_member's_sign": {"agree": 4, "disagree": 0}, "on_each_pair's_order": {"agree": 5, "disagree": 0, "too_close_to_tell": 1}, "mean_difference": -0.0075, "mean_absolute_difference_as_percent_of_the_mean_size": 15.3, "mean_absolute_difference_in_changes_between_members_as_percent_of_their_mean_size": 19.4}, "rev-vdW-DF2 against HSE06": {"on_each_member's_sign": {"agree": 3, "disagree": 0, "too_close_to_tell": 1}, "on_each_pair's_order": {"agree": 4, "disagree": 0, "too_close_to_tell": 2}, "mean_difference": -0.0425, "mean_absolute_difference_as_percent_of_the_mean_size": 54.0, "mean_absolute_difference_in_changes_between_members_as_percent_of_their_mean_size": 68.5}}}]}